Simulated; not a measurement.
{"property": "capture of carriers at a defect's level", "host": "wurtzite AlN", "formula": "AlN", "space_group": "P6_3mc", "defect": "B on a site of Al next to C on a site of N", "symbol": "B_Al–C_N", "level": "(+2/+1)", "series": ["Capture at the levels of B_Al–C_N in wurtzite AlN", "Capture at the (+2/+1) level of B_Al in wurtzite AlN, alone and with a neighbouring defect", "Capture at the (+2/+1) level of C_N in wurtzite AlN, alone and with a neighbouring defect"], "method": "Every value is calculated by DFT, and not measured, in our plane-wave PAW DFT code. Each is under its method's name: the screened hybrid HSE06; DD-r²SCAN, which is r²SCAN with a share of 1/ε∞ = 0.236 of unscreened exact exchange; the middle-range hybrid HISS; or plain r²SCAN, whose gap is too narrow. The cell has 160 sites, on r²SCAN's lattice, with one mean-value k-point and smooth cutoffs centred on 480 eV (HSE06 and HISS) and 510 eV (DD-r²SCAN and r²SCAN). Each charge's start came from a search of many sites, shapes and spins in r²SCAN and HSE06, on an earlier build. HSE06 relaxed those starts. To find two states that a downhill path joins, one charge's structure is then given the other charge and relaxed. Each method relaxed both states at those spins, and followed each along the line through the minima, with closed shells kept unpolarised. Lower electronic states were searched for at both minima's structures, and not at the other points. The points take a looser SCF tolerance than the default, which moved a test's energy by under 0.2 meV. Where the carrier leaves its orbital on the defect, the difference of the two curves is extended as a straight line. Levels have Kumagai and Oba's correction (Phys. Rev. B 89, 195205), and count from that method's own band edges. The ions beyond the cell are added, as a second vibration that a point charge displaces, to the relaxation energies, Huang–Rhys factors, light, barriers and cross-sections. Cross-sections follow Alkauskas, Yan and Van de Walle (Phys. Rev. B 90, 075202), on each method's anharmonic curves. All take HSE06's electron–phonon coupling with the bands within 26 meV of the edge, uncorrected for the cell's charge, and a point charge's Sommerfeld factor at HSE06's harmonic mean mass. That analysis is by our own code. There is no spin–orbit coupling, dispersion term, vibrational entropy or narrowing of the gap by vibrations.", "lab_check": {"result": "This kind missed most of the marks that were set before it was compared with measurements. Only its levels passed. The figures are HSE06's, mostly for Si, Ge and GaN, and no gate oxide or silicon nitride was checked.", "levels": "Passed in HSE06 and DD-r²SCAN, and missed in the other two. 55 of 57 were found, and missed by 0.13 eV on average (10% of the gap), and by up to 0.67. DD-r²SCAN's missed by 0.13, HISS's by 0.18 and r²SCAN's by 0.28. Differences within a host missed by 0.14 eV, which is 90% of their mean size, though those over 0.2 eV had the right sign in 93% of pairs. The only three in oxides (Ga₂O₃ and ZnO) were all about 0.4 eV too shallow (34 to 71% of their depth). HSE06's gaps of GaN and AlN are 8% too narrow, and the other hybrids' 5 to 16% too wide. Oxides' gaps may be further off.", "relaxation_energies": "Missed. 20 were too large by 0.17 eV on average (53% of the measured mean), as an offset and not a factor, and the other hybrids' were larger still. In GaN about 0.07 eV of that comes from how the measured ones are defined. Changes within a host were good to 28%, and those over 0.1 eV had the right sign in 96% of pairs. Ten phonon energies were 37% too low, largely as they leave out the ions beyond the cell.", "light": "Missed. All 16 energies were too low, by 0.45 eV on average (17%; DD-r²SCAN's missed by 12% and HISS's by 11%) and by up to 1.3 in ZnO, though changes over 0.2 eV within a host all had the right sign. Ten widths in GaN were within 11% on average, but their order was unreliable.", "cross_sections": "Missed badly. 30 of 44 got a value. The 16 that release under three times their relaxation energy were off by a median factor of 10, and by up to 10⁵. The other 14 were off by a median factor of about 6,000, and by up to 10¹⁰ or more, nearly all too low, as were all 7 at attractive centres.", "barriers": "Missed. The cross-sections' own had a value for only 11, which missed by 0.02 eV on average, or as much as their size. Of the 16 classical barriers on the curves, 8 were under 0.1 eV, and the rest were 0.12 to 2.3 eV. So a high barrier or a small cross-section here doesn't show that the real capture is slow."}, "known_error": "A random sample, of 69 levels of 25 defects, was repeated in HSE06 in a cell about twice as large, at one k-point. In gaps over 2 eV the levels moved by 0.3% of the gap on average, the relaxation energies by 1.5% of their mean and the barriers by 5% of theirs. In narrower gaps those were 1.3%, 7% and 27%, the last mostly in a few cases. Cross-sections typically moved under twofold, but at worst by over 10⁵ (in Ge). By the later, fuller set of those repeats, about one in nine distances between the minima, and one in seven Huang–Rhys factors, moved by 10% or more. Searching 26 crossings in all coordinates changed their barriers by about 20% of their mean, and lowered 5 by over 0.1 eV. In a small cell, VASP's HSE06 repeated 172 sums of the two relaxation energies to 0.3% of their mean in the wider gaps, and to 0.5% in the narrower. In one more it ended in another electronic state, and was 55% higher. A barrier that rests on an extended curve is rough. Searching 61 defects again, with three times the random moves, found a lower state at 7 of their 183 stable charges (4%).", "definitions": "Q is the mass-weighted distance along the straight line from the higher charge's minimum (x = 0) to the lower's (x = 1). A charge's relaxation energy is its energy at the other's structure above its own minimum. Its phonon energy is from the cell's curvature along Q about that minimum, and its Huang–Rhys factor counts the phonons in its relaxation. A barrier on the curves is the least classical energy at which the two states meet, with the carrier at its band's edge. Tunnelling or a crossing off the line can make a real activation energy far lower, and a repulsive centre's field adds to it. Marcus's is (released − λ)²/4λ, for the mean relaxation energy λ, where the two are within twofold. A capture is inverted if it releases more than the final charge's relaxation energy. Light's energies are vertical ones, between the level and that band's edge. They're given where they lie in the gap and both charges keep the carrier on the defect, and don't show that it glows. A width is at half height, for a Gaussian. It takes one vibration along the line for all those in the cell, and so is narrower than they would give wherever soft and stiff ones both take part. A cross-section is for direct capture by many phonons alone, into one final structure, and is the coefficient over √(3kT/m), with the density-of-states mass. It leaves out capture through excited or hydrogen-like states, other vibrations, Auger capture and light, so a real one can be far larger. The carrier is taken to be in its band, though many oxides trap holes by themselves. A host's atom between the sites, with an empty site beside it, has sometimes just swung aside by about 1 Å, with its bonds whole. A small v is a vacancy.", "notes_with_values_in_HSE06_unless_they_name_another_method": ["Some of these results are doubtful; see the notes after them."], "band_gap_eV": {"HSE06": 5.59, "DD-r²SCAN": 6.65, "HISS": 6.62, "r²SCAN": 4.91}, "level_above_valence_band_eV": {"HSE06": 1.16, "DD-r²SCAN": 1.56, "HISS": 1.65, "r²SCAN": 0.38}, "distance_between_the_minima_u½Å": {"HSE06": 5.88, "DD-r²SCAN": 5.82, "HISS": 5.84, "r²SCAN": 5.81}, "longest_move_of_an_atom_Å": {"HSE06": 0.99, "DD-r²SCAN": 1.0, "HISS": 1.01, "r²SCAN": 0.98}, "part_of_each_relaxation_energy_from_ions_beyond_the_cell_eV": 0.2, "states": [{"charge": 2, "net_spin_μB": 1, "structure_in_HSE06": "One B lies 0.51 Å from a 4-fold site of Al, with 2 N at 1.50 Å and 1 C at 1.54 Å. One C lies between the sites, with 1 N at 1.53 Å, 1 B at 1.54 Å and 2 Al at 2.33 Å. A 4-fold site of N is empty, 2.15 Å from the B and 1.30 Å from the C. Those two atoms are 1.54 Å apart. Of the host's other atoms, these have drawn together: Al–N from 3.08 to 2.23 Å.", "relaxation_is_a_rough_one_from_an_extended_curve_in": "HSE06, DD-r²SCAN, HISS and r²SCAN", "relaxation_energy_eV": {"HSE06": 2.11, "DD-r²SCAN": 2.23, "HISS": 2.56, "r²SCAN": 1.69}, "phonon_energy_meV": {"HSE06": 59, "DD-r²SCAN": 58, "HISS": 61, "r²SCAN": 54}, "Huang_Rhys_factor": {"HSE06": 34.0, "DD-r²SCAN": 37.0, "HISS": 40.0, "r²SCAN": 29.0}}, {"charge": 1, "net_spin_μB": 2, "structure_in_HSE06": "One B lies on a 4-fold site of Al, with 1 C at 1.64 Å and 3 N at 1.65 to 1.66 Å. One C lies 0.40 Å from a 4-fold site of N, with 1 B at 1.64 Å, 3 Al at 2.17 to 2.21 Å and 3 N at 2.63 to 2.65 Å. Those two atoms are 1.64 Å apart.", "relaxation_energy_eV": {"HSE06": 3.17, "DD-r²SCAN": 3.3, "HISS": 3.33, "r²SCAN": 3.28}, "phonon_energy_meV": {"HSE06": 52, "DD-r²SCAN": 52, "HISS": 53, "r²SCAN": 53}, "Huang_Rhys_factor": {"HSE06": 59.0, "DD-r²SCAN": 61.0, "HISS": 61.0, "r²SCAN": 60.0}}], "electron_capture": {"reaction": "B_Al–C_N(+2) + e⁻ → B_Al–C_N(+1)", "centre": "attractive", "energy_released_eV": {"HSE06": 4.43, "DD-r²SCAN": 5.09, "HISS": 4.97, "r²SCAN": 4.53}, "barrier_on_the_curves_eV": {"HSE06": "not found, as the level stops moving", "DD-r²SCAN": "not found, as the level stops moving", "HISS": "not found, as the level stops moving", "r²SCAN": "not found, as the level stops moving"}, "Marcus's_barrier_eV": {"HSE06": 0.31, "DD-r²SCAN": 0.49, "HISS": 0.35, "r²SCAN": 0.42}, "emitted_light_eV": {"HSE06": 1.27, "DD-r²SCAN": 1.79, "HISS": 1.64, "r²SCAN": 1.25}, "its_width_at_0_K_eV": {"r²SCAN": 0.38}, "no_cross_section": "The curves give none."}, "hole_capture": {"reaction": "B_Al–C_N(+1) + h⁺ → B_Al–C_N(+2)", "centre": "repulsive", "energy_released_eV": {"HSE06": 1.16, "DD-r²SCAN": 1.56, "HISS": 1.65, "r²SCAN": 0.38}, "Marcus's_barrier_eV": {"HSE06": 0.21, "DD-r²SCAN": 0.13, "HISS": 0.14, "r²SCAN": 0.45}, "absorbed_light_that_frees_the_carrier_eV": {"HSE06": 4.33, "DD-r²SCAN": 4.86, "HISS": 4.98, "r²SCAN": 3.65}, "direct_multiphonon_cross_section_at_300_K_cm²": {"HSE06": 7.9e-23, "DD-r²SCAN": 2.5e-19, "HISS": 7e-21, "r²SCAN": "under 1e-24"}, "its_range_among_the_hybrids_in_decades": 3.5, "in_HSE06": {"coupling_eV_per_u½Å": 0.042, "coupling_taken_at": "B_Al–C_N(+2)", "Sommerfeld_factor_at_300_K": 0.0011, "coefficient_at_300_K_cm³_per_s": 7.3e-16, "cross_section_cm²": {"150 K": "under 1e-24", "450 K": 1.7e-20}, "its_activation_energy_near_300_K_eV": 0.4}}, "agreement_between_methods": {"the_level_lies": {"in the gap's lower half": "HSE06, DD-r²SCAN, HISS and r²SCAN"}, "the_electron's_capture_is": {"inverted": "HSE06, DD-r²SCAN, HISS and r²SCAN"}, "the_hole's_capture_is": {"not inverted": "HSE06, DD-r²SCAN, HISS and r²SCAN"}, "range_of_λ_among_the_hybrids_as_percent_of_its_mean": 11}, "atoms_in_HSE06": {"orbital_that_takes_the_carrier": "By Löwdin's projections at x = 0.44 and one k-point, which can make like atoms differ, it has 37% on C1 (mostly p), 26% on N3 (mostly p) and 10% on Al4 (mostly p), and 2% on the half of the atoms that is furthest from the defect.", "bonds_and_near_distances_that_change_most_Å_from_+2_to_+1": ["Al4–C1 3.714 → 2.211", "N3–C1 1.529 → 2.633", "Al4–N5 2.229 → 2.906", "N3–B1 2.235 → 1.653", "Al2–C1 2.331 → 2.169", "Al1–C1 2.330 → 2.172"], "columns": "atom | place at x = 0, in Å from the defect's middle | move to x = 1, in Å | moments at x = 0 and 1, in μB | Bader charges likewise", "nearest_atoms": ["B1 | -1.00 0.58 -0.19 | 0.19 -0.10 0.45 | 0.03 0.04 | 2.19 2.13", "C1 | 0.14 -0.08 0.60 | 0.38 -0.22 -0.89 | 0.51 1.06 | -1.31 -1.76", "N1 | -0.82 2.04 -0.45 | 0.08 -0.02 0.13 | 0.02 0.04 | -2.41 -2.36", "N2 | -2.19 -0.31 -0.45 | 0.07 -0.06 0.13 | 0.02 0.04 | -2.41 -2.36", "N3 | -0.47 0.27 1.96 | -0.27 0.15 -0.05 | 0.09 0.04 | -1.88 -2.36", "Al1 | 2.40 0.46 0.34 | 0.10 0.00 -0.13 | 0.06 0.10 | 2.43 2.45", "Al2 | 0.81 -2.30 0.34 | 0.05 -0.09 -0.13 | 0.06 0.10 | 2.43 2.45", "Al3 | 1.00 -0.57 2.77 | -0.18 0.10 -0.16 | 0.02 0.02 | 2.49 2.48", "Al4 | 0.85 -0.49 -3.02 | 0.01 -0.01 0.56 | 0.00 0.10 | 2.46 2.45", "N4 | -0.73 0.42 -2.98 | 0.04 -0.02 0.06 | 0.00 0.06 | -2.48 -2.45", "N5 | 0.86 -0.49 -5.25 | 0.00 0.00 -0.12 | 0.00 0.00 | -2.51 -2.48"]}, "curves_in_HSE06": {"columns": "x | Q in u½Å | the cell's energy in eV above its own minimum, of B_Al–C_N(+2) | of B_Al–C_N(+1). Brackets mark a point that the curve leaves out, as one charge's electrons are changing their state there or before it, and a dash one that wasn't obtained.", "points": ["-0.33 | -1.93 | 2.663 | 5.833", "-0.26 | -1.53 | 1.450 | 4.609", "-0.19 | -1.09 | 0.635 | 3.768", "-0.12 | -0.73 | 0.253 | 3.351", "0.00 | 0.00 | 0.000 | 2.966", "0.11 | 0.65 | 0.125 | 2.854", "0.22 | 1.31 | 0.398 | 2.704", "0.33 | 1.96 | 0.703 | 2.387", "0.44 | 2.61 | 0.972 | 1.925", "0.56 | 3.27 | 1.184 | 1.397", "0.67 | 3.92 | 1.348 | 0.877", "0.78 | 4.58 | 1.495 | 0.430", "0.89 | 5.23 | 1.648 | 0.117", "1.00 | 5.88 | (1.756) | 0.000", "1.12 | 6.61 | (1.958) | 0.180", "1.22 | 7.18 | (2.431) | 0.651", "1.31 | 7.69 | (3.255) | 1.475", "1.38 | 8.14 | (4.464) | 2.686"]}, "host_crystal": {"primitive_cell_Å": ["3.1071 0.0000 0.0000", "-1.5536 2.6908 0.0000", "0.0000 0.0000 4.9789"], "supercell_matrix": [[-4, 0, 0], [1, -2, 2], [2, 5, 0]], "nearest_image_Å": 12.4, "means_over_directions_in_r²SCAN": {"optical_permittivity": 4.24, "static_permittivity": 8.23, "mean_longitudinal_optical_phonon_meV": 113}, "masses_of_one_band_and_valley_in_HSE06": {"electron": {"density_of_states": 0.3, "harmonic_mean": 0.3}, "hole": {"density_of_states": 1.6, "harmonic_mean": 0.64}}}, "notes_on_the_results": {"notes_with_values_in_HSE06_unless_they_name_another_method": ["In B_Al–C_N(+2), C has left its site.", "B_Al–C_N(+1) is never the lowest charge (a negative U), by at least 0.03 eV: +2 and 0 are equal at 1.13 eV from the valence band's edge.", "At the other charge's structure B_Al–C_N(+1) has a lower electronic state than the one whose values are given: by 1.54 eV in HSE06 (net spin 0 μB), 1.55 eV in HISS (net spin 0 μB) and 1.43 eV in r²SCAN (net spin 0 μB).", "When the lowest B_Al–C_N(+2) was given an electron, it relaxed to a state 1.68 eV above the lowest B_Al–C_N(+1).", "In HSE06, DD-r²SCAN, HISS and r²SCAN the level stops moving along the line before it reaches the conduction band. An excited state, which an extended curve may follow, or other motions could still take it there, so this doesn't show that electrons are captured slowly.", "In HSE06, DD-r²SCAN, HISS and r²SCAN the carrier moves to other atoms on the way to the conduction band, and the curves follow it. Its first orbital might still reach the band.", "In HSE06, DD-r²SCAN, HISS and r²SCAN an atom moves by over 0.6 Å, so one straight vibration describes the change only roughly."]}, "run_times": ["HSE06 relaxation and search for lower electronic states in our DFT code, 4 runs (160 atoms): 17 to 39 s each on one H100.", "HSE06 in our DFT code: both charges' relaxations, the points of both curves, and the searches for lower electronic states (160 atoms): 213 s on one H100.", "HSE06 relaxation of the perfect supercell, and band edges in the primitive cell, in our DFT code (160 atoms): 16 s on one H200.", "HSE06 electron–phonon couplings with the band edges in our DFT code (160 atoms): 55 s on one H100.", "DD-r²SCAN in our DFT code: both charges' relaxations, the points of both curves, and the searches for lower electronic states (160 atoms): 227 s on one H100.", "DD-r²SCAN relaxation of the perfect supercell, and band edges in the primitive cell, in our DFT code (160 atoms): 17 s on one H200.", "HISS in our DFT code: both charges' relaxations, the points of both curves, and the searches for lower electronic states (160 atoms): 278 s on one H100.", "HISS relaxation of the perfect supercell, and band edges in the primitive cell, in our DFT code (160 atoms): 34 s on one H200.", "r²SCAN in our DFT code: both charges' relaxations, the points of both curves, and the searches for lower electronic states (160 atoms): 811 s on 32 vCPUs (AMD EPYC 9755).", "r²SCAN relaxation of the perfect supercell, and band edges in the primitive cell, in our DFT code (160 atoms): 12 s on one H200."]}